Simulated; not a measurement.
{"formula": "CaCo3B2", "space_group": "P6/mmm", "property": "optical response and colour of a metal", "method": {"name": "r²SCAN", "program": "dft", "known_error": "In our tests on 21 metals, its reflectance near 633 nm missed the measured one by 4 percentage points in the median, but by 19 to 28 in copper, TiN and AuAl₂, and in an earlier test by 38 in VN."}, "notes": ["The spectrum is that of independent particles, without local fields or spin–orbit coupling. The free electrons' damping isn't calculated, but taken as 0.1 eV. The transitions between bands are smeared by 0.1 eV, and their lifetimes, which would smooth peaks and dips, are left out.", "A reflectance is a flat surface's at normal incidence, and the colour is that of its mirror reflection in daylight. They and ε are means over polarisations. The film is free-standing and has that mean ε, and the sunlight is AM1.5G. The sphere is far smaller than the wavelength, and a value for a range is a mean over photon energy.", "The lowest plasmon is taken as the first energy at which ε₁ rises through zero with an ε₂ under 2, or under 5 if that zero is sharp. The strongest peak of energy loss can lie far higher. Over 8 eV ε₁ often grazes zero, so the plasmon can be many eV wide, and another zero could have counted. Its energy hasn't been tested against measurement.", "The remaining notes are on the crystal's structure and ground state.", "r²SCAN puts the magnetic metals Cr, Fe and Co too low in energy beside many of their compounds, so one that has been made can seem unstable, most of all where that element is among its competing phases."], "values": {"unscreened_plasma_energy_of_free_electrons_eV": 3.39, "least_unscreened_plasma_energy_over_polarisations_eV": 3.09, "polarisation_of_plasmon_and_onset": "along c", "lowest_plasmon_eV": 13.6, "interband_onset_eV": null, "reflectance_percent": {"450 nm": 42, "550 nm": 42, "633 nm": 48, "650 nm": 48}, "permittivity_at_633_nm": {"ε1": 0.98, "ε2": 15}, "interband_ε2": {"0.5 eV": 54, "0.75 eV": 28, "1 eV": 15, "1.25 eV": 25, "1.5 eV": 20, "2 eV": 14, "3 eV": 11, "5 eV": 6.9}, "colour_CIELAB": {"L*": 72, "a*": 3, "b*": 1, "C*": 3}, "sunlight_absorbed_by_an_opaque_piece_percent": 49, "daylight_through_a_10_nm_film_percent": 33, "width_of_hyperbolic_range_eV": 0.0, "absorption_of_a_small_sphere_in_water_um2_per_um3": {"400 to 700 nm": 17, "700 to 1350 nm": 6.7}, "mean_interband_ε2_from_800_to_2500_nm": 27}, "structure": {"cell": {"a": 5.167, "c": 2.739}, "sites": [["Ca", "1a", 0, 0, 0], ["Co", "3g", 0.5, 0, 0.5], ["B", "2c", "1/3", "2/3", 0]], "relaxed_in": "r²SCAN", "starting_structure": "a calculated one, made by putting other elements into a structure from the Materials Project or the Crystallography Open Database and relaxing it with the learned potential PET-OMat"}, "ground_state": {"method": "r²SCAN", "program": "dft", "energy_above_hull_meV_per_atom": 75, "magnetic_order": "none"}, "notes_on_the_results": {"notes": ["The free electrons' plasma energy is 3.39 eV (3.1 across c and 3.9 along c). The plasmon is given for light polarised along c, where the crystal conducts best. That polarisation's ε₁ first rises through zero at 0.95 eV, but with an ε₂ of 8.5 that is too damped to count as a plasmon. The lowest zero that is sharp, or has little loss, is the plasmon at 13.60 eV.", "Up to 8 eV, the mean ε₂ of the transitions between bands has local peaks of 26 at 1.3 eV and 8.2 at 6.4 eV. For light polarised along c, the ε₂ of the transitions between bands is already over 1 at 0.3 eV, the lowest energy that is looked at, so no onset is given. A clear window, in which it stays under 1 just above the plasmon, is looked for only where the plasmon lies under 5 eV.", "At 633 nm, depending on the polarisation, it reflects 46% across c and 52% along c, a contrast of 7 points by the unrounded values.", "The absorption of a small sphere of it in water has no strong, clear peak between 0.5 and 5 eV, but rises to 53 μm² per μm³ by 5 eV. The sphere's plasmon needs ε₁ near −3.5 and a small ε₂.", "From 6.41 eV to 8 eV, the highest that is looked at, ε₁ is negative for one polarisation and positive for another, and that is the widest of several such stretches. But to count as hyperbolic it has to be larger in size than ε₂ in both, and no such range is 0.05 eV wide. Within that stretch it comes nearest at 6.88 eV, where ε is 1.9 + 5.6i across c and −2.9 + 7.2i along c."]}, "run_times": {"this_property": ["r²SCAN single point with independent-particle optics (6 atoms, 1,296 k-points, 76 bands, k·p interpolation between the k-points): 59 s on 4 vCPUs (AMD EPYC)."]}}